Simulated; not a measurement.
{"formula": "Ba2AlSn2", "space_group": "C2/m", "property": "optical response and colour of a metal", "method": {"name": "r²SCAN", "program": "dft", "known_error": "In our tests on 21 metals, its reflectance near 633 nm missed the measured one by 4 percentage points in the median, but by 19 to 28 in copper, TiN and AuAl₂, and in an earlier test by 38 in VN."}, "notes": ["The spectrum is that of independent particles, without local fields or spin–orbit coupling. The free electrons' damping isn't calculated, but taken as 0.1 eV. The transitions between bands are smeared by 0.1 eV, and their lifetimes, which would smooth peaks and dips, are left out.", "A reflectance is a flat surface's at normal incidence, and the colour is that of its mirror reflection in daylight. They and ε are means over polarisations. The film is free-standing and has that mean ε, and the sunlight is AM1.5G. The sphere is far smaller than the wavelength, and a value for a range is a mean over photon energy. The dip is the lowest clear local minimum from 390 to 750 nm, and its place is only rough.", "The lowest plasmon is taken as the first energy at which ε₁ rises through zero with an ε₂ under 2, or under 5 if that zero is sharp. The strongest peak of energy loss can lie far higher. Over 8 eV ε₁ often grazes zero, so the plasmon can be many eV wide, and another zero could have counted. Its energy hasn't been tested against measurement."], "values": {"unscreened_plasma_energy_of_free_electrons_eV": 2.31, "least_unscreened_plasma_energy_over_polarisations_eV": 1.04, "polarisation_of_plasmon_and_onset": "in the direction in which the crystal conducts best", "lowest_plasmon_eV": 10.34, "interband_onset_eV": null, "reflectance_percent": {"450 nm": 42, "550 nm": 45, "633 nm": 43, "650 nm": 42}, "permittivity_at_633_nm": {"ε1": 7.7, "ε2": 15}, "dip_in_reflectance": {"wavelength_nm": 400, "reflectance_percent": 41}, "interband_ε2": {"0.5 eV": 14, "0.75 eV": 13, "1 eV": 14, "1.25 eV": 12, "1.5 eV": 13, "2 eV": 16, "3 eV": 11, "5 eV": 6.4}, "colour_CIELAB": {"L*": 73, "a*": -2, "b*": 3, "C*": 4}, "sunlight_absorbed_by_an_opaque_piece_percent": 56, "daylight_through_a_10_nm_film_percent": 29, "width_of_hyperbolic_range_eV": 0.43, "absorption_of_a_small_sphere_in_water_um2_per_um3": {"400 to 700 nm": 16, "700 to 1350 nm": 6.6}, "mean_interband_ε2_from_800_to_2500_nm": 13}, "structure": {"cell": {"a": 13.147, "b": 4.63, "c": 12.56, "beta": 108.87}, "sites": [["Ba", "4i", 0.0888, 0, 0.4065], ["Ba", "4i", 0.3058, 0, 0.8609], ["Al", "4i", 0.4193, 0, 0.1827], ["Sn", "4i", 0.0385, 0, 0.9045], ["Sn", "4i", 0.3502, 0, 0.3571]], "relaxed_in": "r²SCAN", "starting_structure": "a calculated one from the Alexandria database"}, "ground_state": {"method": "r²SCAN", "program": "dft", "energy_above_hull_meV_per_atom": 64, "magnetic_order": "none"}, "notes_on_the_results": {"notes": ["The free electrons' plasma energy is 2.31 eV (3.5 along b, 1.7 at 49° from c and 1.0 at 30° from a). The plasmon is given for light polarised in the direction in which the crystal conducts best. That polarisation's ε₁ first rises through zero at 1.07 eV, but with an ε₂ of 9.9 that is too damped to count as a plasmon. The lowest zero that is sharp, or has little loss, is the plasmon at 10.34 eV.", "Up to 8 eV, the mean ε₂ of the transitions between bands has a local peak of 16 at 2.2 eV. For light polarised in the direction in which the crystal conducts best, the ε₂ of the transitions between bands is already over 1 at 0.3 eV, the lowest energy that is looked at, so no onset is given. A clear window, in which it stays under 1 just above the plasmon, is looked for only where the plasmon lies under 5 eV.", "At 633 nm, by axis, ε is 5.3 + 11i at 50° from c, 8.6 + 13i along b and 9.0 + 22i at 31° from a. Depending on the polarisation, the reflectance runs from 36 to 52%, a contrast of 16 points.", "The absorption of a small sphere of it in water has no strong, clear peak between 0.5 and 5 eV, but rises to 89 μm² per μm³ by 5 eV. The sphere's plasmon needs ε₁ near −3.5 and a small ε₂.", "From 0.3 eV, the lowest energy that is looked at, to 0.73 eV the crystal is hyperbolic: ε₁ is negative for one polarisation and positive for another, and in both larger in size than ε₂. The loss matters least at 0.36 eV, where ε is −76 + 44i along b and 26 + 13i at 27° from c. Its upper end is set by the negative ε₁, and just beyond it ε is −10 + 10i along b."]}, "run_times": {"this_property": ["r²SCAN single point with independent-particle optics (10 atoms, 180 k-points, 168 bands, k·p interpolation between the k-points): 94 s on 16 vCPUs (Intel Xeon)."]}}